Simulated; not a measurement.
{"reaction": "[Ga(OiPr)]2 → 2 Ga(OiPr)", "what": "Splitting the dimer of isopropoxogallium, in the gas", "ligands": {"OiPr": "isopropoxo"}, "about": "Each species is calculated as one uncharged molecule in vacuum, in its lowest form found, whatever its form in a real solid, liquid or vapour. Molecules are chosen to fill series, and some have never been made.", "series": ["Splitting the dimer of M(OiPr), in the gas", "Splitting the dimer of GaZ, in the gas"], "method": {"program": "The DFT code, in Gaussian basis sets, with all electrons and scalar relativity (X2C).", "structures": "Shapes, conformers and spins were searched with the learned potential OrbMol-v2. The lowest few of each spin were then relaxed in PBE0-D3(BJ), which also gave the harmonic vibrations. That used x2c-TZVPPall on C and H, and the energies' basis on other atoms.", "energies": "Single points on those structures, each with a search for lower electronic states, in x2c-TZVPPall (quadruple zeta from K on) with added diffuse functions, and with no counterpoise correction. Open shells are unrestricted, and so is a singlet where that lowers it. Each species has the spin that is lowest in ωB97M-V, which is the main method. ωB97M(2) is a double hybrid.", "CCSD(T)": "On restricted Hartree–Fock orbitals, in x2c-TZVPPall, plus MP2's change on going to x2c-QZVPPall with added diffuse functions. Hf to Hg instead have cc-pwCVTZ-PP and cc-pwCVQZ-PP, with core potentials. The valence is correlated, with any shells just under it, and the rest is frozen. It isn't extrapolated to a complete basis.", "thermal_terms": "An ideal gas at 1 bar, of rigid rotors with PBE0-D3(BJ)'s unscaled harmonic vibrations. The entropy of modes under about 100 cm⁻¹ is damped by Grimme's formula. Only one conformer counts, so entropies and free energies of floppy molecules are rough. All the methods share these terms, and the spin–orbit shift.", "charges_and_bond_orders": "Intrinsic charges and spin populations come from the DFT code's own form of intrinsic atomic orbitals, and bond orders are Wiberg–Mayer indices in similar orbitals.", "spin_orbit_coupling": "Only degenerate radicals' first-order lowering is counted, from their PBE0 orbitals, or for a free atom from the DFT code's built-in PBE atom."}, "check_against_measurements": "This reaction counts as unchecked, as the check had too few cases like it. On 20 measured enthalpies of splitting dimers (halides of Li, Na, K, Al, Ga, In, Sn and Fe, and Al2Me6), ωB97M-V is off by a mean of 5 kJ/mol (3.1%), and passes the marks that were set beforehand.", "check_of_the_search": "Of 139 random reactions that were searched again, with 2.5 times the effort and other random starts, 0 of 263 species and 2 of 32 saddles came out over 4 kJ/mol lower. The largest fall in a barrier was 41 kJ/mol (13%). The reaction enthalpies moved by a mean of 0.1 kJ/mol (0.04%). That leaves out 1 whose repeat hadn't ended.", "products_less_reactants": {"enthalpy_at_298_K_kJ_per_mol": {"ωB97M-V": 123.3, "PBE0-D3(BJ)": 120.2, "r²SCAN-D4": 126.1, "ωB97M(2)": 123.8, "CCSD(T)": 126.8}, "agreement": "The 5 values agree on its sign. They span 7 kJ/mol, or 5% of ωB97M-V's.", "its_parts_kJ_per_mol": {"ωB97M-V electronic energy": 128.9, "spin–orbit shift": 0.0, "PBE0-D3(BJ) zero-point energy": -5.2, "heating to 298 K": -0.3}, "PBE0-D3(BJ)_entropy_at_298_K_J_per_mol_K": 203, "ωB97M-V_Gibbs_energy_at_1_bar_kJ_per_mol": {"298 K": 63, "500 K": 21, "700 K": -20}, "D3(BJ)_dispersion's_part_of_PBE0's_value_kJ_per_mol": 14.3}, "ceilings_on_the_rate": {"method": "A rough ceiling, as no path was searched: the equilibrium constant, times the rate at which the two products would rejoin if every collision of hard spheres 5 Å across did so, and at most kT/h. A barrier to rejoining, a change of spin or the need to line up makes the real rate lower, perhaps by powers of ten. It's the forward rate alone, in the high-pressure limit, so a small molecule at a reactor's pressure can be far slower, and a surface far faster. The rates aren't checked against measurements, and an error of 10 kJ/mol changes one 8-fold at 300 °C. The methods share their entropies, whose error can be tenfold too, and isn't in the spread.", "200 °C": {"log10_of_the_rate_per_s": {"ωB97M-V": 6.5, "PBE0-D3(BJ)": 6.8, "r²SCAN-D4": 6.2, "ωB97M(2)": 6.4, "CCSD(T)": 6.1}, "spread_across_methods_in_powers_of_ten": 0.7, "in_ωB97M-V": {"set_by": "the products' parting", "ΔH_kJ_per_mol": 121, "log10_of_the_prefactor_of_exp(−ΔH/RT)_per_s": 19.8}}, "300 °C": {"log10_of_the_rate_per_s": {"ωB97M-V": 8.8, "PBE0-D3(BJ)": 9.1, "r²SCAN-D4": 8.6, "ωB97M(2)": 8.8, "CCSD(T)": 8.5}, "spread_across_methods_in_powers_of_ten": 0.6, "in_ωB97M-V": {"set_by": "the products' parting", "ΔH_kJ_per_mol": 119, "log10_of_the_prefactor_of_exp(−ΔH/RT)_per_s": 19.7}}, "400 °C": {"log10_of_the_rate_per_s": {"ωB97M-V": 10.4, "PBE0-D3(BJ)": 10.7, "r²SCAN-D4": 10.2, "ωB97M(2)": 10.4, "CCSD(T)": 10.2}, "spread_across_methods_in_powers_of_ten": 0.5, "in_ωB97M-V": {"set_by": "the products' parting", "ΔH_kJ_per_mol": 117, "log10_of_the_prefactor_of_exp(−ΔH/RT)_per_s": 19.6}}}, "species": [{"species": "[Ga(OiPr)]2", "name": "isopropoxogallium dimer", "formula": "C6H14Ga2O2", "spin": "singlet", "starts_relaxed": {"by the learned potential": 64, "by DFT, until clearly higher": 1}, "in_PBE0-D3(BJ)": {"bonds_to_the_centre": [{"ligand": "OiPr", "count": 2, "binds": "bridging", "distances_Å": {"Ga–O": [2.003, 2.029]}, "sum_of_those_bonds'_orders": 1.07, "ligand's_intrinsic_charge_e": -0.36}], "angles_degrees": {"O–Ga–O": [75]}, "distance_between_the_centres_Å": 3.208, "bond_order_between_the_centres": 0.12, "centre's_charge_e": {"intrinsic": 0.36, "Bader": 0.71}, "dipole_moment_D": 0.0, "highest_filled_level_eV": -5.71, "orbital_gap_eV": 4.96, "zero_point_energy_kJ_per_mol": 514.9, "entropy_at_298_K_J_per_mol_K": 502, "strongest_harmonic_infrared_bands_[cm⁻¹,km/mol]": [[575, 168], [996, 223], [1161, 301], [3120, 121], [3132, 96]], "atoms_Å": "Ga 0.000 0.000 0.000; C 0.492 -1.405 3.770; C -0.602 -1.155 2.749; C -1.965 -1.010 3.399; O -0.301 -0.007 1.980; H 1.461 -1.501 3.278; H 0.548 -0.573 4.477; H 0.298 -2.319 4.335; H -0.636 -2.013 2.061; H -2.732 -0.827 2.645; H -1.964 -0.169 4.098; H -2.232 -1.912 3.953; Ga -0.079 1.922 2.567; C 1.884 2.938 -0.830; C 0.522 3.081 -0.179; C -0.572 3.335 -1.197; O 0.222 1.930 0.587; H 2.652 2.753 -0.077; H 1.883 2.101 -1.532; H 2.152 3.843 -1.380; H 0.557 3.937 0.512; H -1.541 3.429 -0.704; H -0.628 2.506 -1.908; H -0.379 4.251 -1.759"}}, {"species": "Ga(OiPr)", "name": "isopropoxogallium", "formula": "C3H7GaO", "spin": "singlet", "spins_tried": ["singlet", "triplet"], "starts_relaxed": {"by the learned potential": 30, "by DFT, until clearly higher": 2}, "in_PBE0-D3(BJ)": {"bonds_to_the_centre": [{"ligand": "OiPr", "count": 1, "distances_Å": {"Ga–O": 1.789}, "bond_order": 1.02, "relaxed_force_constant_N_per_m": 284, "ligand's_intrinsic_charge_e": -0.41}], "centre's_charge_e": {"intrinsic": 0.41, "Bader": 0.68}, "dipole_moment_D": 0.63, "highest_filled_level_eV": -7.05, "orbital_gap_eV": 6.07, "zero_point_energy_kJ_per_mol": 254.8, "entropy_at_298_K_J_per_mol_K": 352, "strongest_harmonic_infrared_bands_[cm⁻¹,km/mol]": [[1032, 116], [1177, 46], [1200, 261], [3119, 71], [3131, 50]], "atoms_Å": "Ga 0.000 0.000 0.000; C 2.183 -3.116 -0.145; C 1.164 -2.734 0.913; C 1.831 -2.349 2.222; O 0.345 -1.697 0.452; H 2.859 -2.278 -0.337; H 2.780 -3.972 0.175; H 1.681 -3.373 -1.079; H 0.519 -3.604 1.099; H 1.081 -2.066 2.962; H 2.501 -1.499 2.067; H 2.417 -3.178 2.624"}}], "notes_on_the_results": {"remarks": ["The dimer is bridged by 2 OiPr."]}, "run_times": ["search over shapes, conformers and spins, with the learned potential OrbMol-v2, 2 runs (12 to 24 atoms): 30 to 170 s each on 4 vCPUs (AMD EPYC).", "PBE0-D3(BJ) relaxations and vibrations, in the DFT code (24 atoms): 180 s on 16 vCPUs (AMD EPYC).", "single points in four functionals, with PBE0's charges and bond orders, in the DFT code (24 atoms): 132 s on 16 vCPUs (AMD EPYC).", "PBE0-D3(BJ) relaxations and vibrations, in the DFT code (12 atoms): 126 s on 4 vCPUs (AMD EPYC).", "single points in four functionals, with PBE0's charges and bond orders, in the DFT code (12 atoms): 86 s on 4 vCPUs (AMD EPYC).", "CCSD(T) in a triple-zeta basis, and MP2 in a quadruple-zeta one, in the DFT code (24 atoms): 31 s on one H200.", "CCSD(T) in a triple-zeta basis, and MP2 in a quadruple-zeta one, in the DFT code (12 atoms): 45 s on 16 vCPUs (AMD EPYC)."]}